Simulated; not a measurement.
{"formula": "LiMnPO4", "space_group": "Pnma", "property": "the electronic and static permittivities, Born charges and optical vibrations at Γ", "method": {"name": "the dielectric response, starting from the crystal as relaxed in revPBE+D3", "program": "our DFT code", "run_in": "revPBE+D3", "as_run": ["Our DFT code calculated the response to a field and the vibrations at Γ by perturbation theory in revPBE+D3, for the relaxed crystal, in its magnetic order."], "by_quantity": ["birefringence: revPBE+D3, of the electrons alone, at long wavelengths; in size", "refractive index: revPBE+D3, of the electrons alone, at long wavelengths"], "in_general": "Perturbation theory gives the electronic permittivity and, except in most magnets, the Born charges. Where it can't take the ground state's functional, another stands in. Harmonic vibrations give the ions' part. Against measurements, r²SCAN's electronic permittivity was typically 5% off (HSE06's 2%), at worst 31% high or 66% low, and the top frequency 3%. Across 120 crystals, r²SCAN's static permittivity was typically 4% off below 20, and 21% above. Our DFT code gives the electrons' response and force constants. A repeat uses VASP. Our own scripts take slopes where runs give only forces or Berry phases, impose symmetry and sum rules, find the modes, and apply Gonze and Lee's formulas."}, "notes": ["Our DFT code calculated the response to a field and the vibrations at Γ by perturbation theory in revPBE+D3, for the relaxed crystal, in its magnetic order."], "caution": "Some of these results are doubtful; see the notes after them.", "structure": {"cell": {"a": 10.367, "b": 6.086, "c": 4.721}, "sites": [["Li", "4a", 0, 0, 0], ["Mn", "4c", 0.2188, 0.25, 0.4695], ["P", "4c", 0.4096, 0.25, 0.9087], ["O", "4c", 0.048, 0.25, 0.7201], ["O", "4c", 0.4079, 0.25, 0.2338], ["O", "8d", 0.1615, 0.5464, 0.2754]], "relaxed_in": "revPBE+D3", "starting_structure": "a measured one from the Crystallography Open Database"}, "values": {"electronic_permittivity": 3.29, "static_permittivity": 9.8, "refractive_index": 1.813, "birefringence": 0.047, "lowest_optical_vibration_at_Γ_in_cm⁻¹": 81, "highest_vibration_at_Γ_without_the_longitudinal_shift_in_cm⁻¹": 1088, "highest_vibration_at_Γ_with_the_longitudinal_shift_in_cm⁻¹": 1129}, "notes_on_the_results": {"notes": ["Electronic permittivity ε∞, with the ions held: 3.29 along a, 3.37 along b and 3.20 along c, with a mean of 3.29. Well below the gap and above the vibrations, the mean gives a refractive index of 1.813, and the birefringence is 0.047.", "Born charges in e, as means over directions: Li +1.13 (principal values +0.83, +1.17 and +1.37), Mn +2.50 (principal values +2.18, +2.65 and +2.68), P +3.33, O1 −1.73 (principal values −2.53, −1.40 and −1.24), O2 −1.66 (principal values −2.46, −1.36 and −1.17), O3 −1.78 (principal values −2.51, −1.70 and −1.15).", "Static permittivity, with the ions free and the cell held: 10.5 along a, 10.0 along b and 8.80 along c, with a mean of 9.77. Of the 6.48 that the ions add to the mean, 1.50 comes from the vibration at 230 cm⁻¹ (kinetic energy 44% Mn, 31% O, 15% Li and 10% P) and 1.26 from that at 164 cm⁻¹ (51% Li, 28% O and 16% Mn). The lowest vibration that adds 0.1 or more is at 123 cm⁻¹ (52% O, 27% P and 14% Li), and adds 0.30. The polar vibrations' mean frequency, weighted by what each adds and taken over inverse squares, is 216 cm⁻¹.", "Optical vibrations at Γ, without the longitudinal shift, run from 81 to 1088 cm⁻¹, and number 81. The lowest one's kinetic energy is 42% O, 25% P and 25% Mn, and the highest one's 56% O and 43% P. With the field that a long polar wave brings, the highest frequency in any direction is 1129 cm⁻¹."], "on_the_method": {"caveats": ["D3's coefficients change steeply with this crystal's size, which may have given it a false cell, energy, modulus or magnetic order."]}}, "run_times": {"this_calculation": ["Our DFT code, revPBE+D3 DFPT Γ-point phonons, permittivity and Born charges with their ground state (28 atoms, 48 k-points, 192-point k-mesh for the field's response in a reduced basis, spin-polarised): 9.2 min on 16 vCPUs (AMD EPYC)."]}}